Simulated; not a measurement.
{"step": "Si–H → bare Si + H on a nearby anion", "site": "a dangling bond on Si, backed by two N and one O", "place": "0.7 Å into the amorphous Si₃N₄ from interface 2, Si₃N₄ under SiO₂", "stack": "SiO₂ on Si₃N₄", "series": ["H that leaves one passivated site, to end on a nearby anion (at H93, a dangling bond on Si, backed by two N and one O) in a stack of SiO₂ on Si₃N₄, by the charge", "the step X–H → bare X + H on a nearby anion (X is the site's own atom), at the dangling bonds in a stack of SiO₂ on Si₃N₄"], "model": "The clean cell has 264 atoms and is 11.3 × 11.3 Å in the plane. It repeats 14 Å of amorphous Si₃N₄ and 12 Å of amorphous SiO₂, with no vacuum. The two glasses are one small, fully bonded network, of about 2.8 g/cm³ in the nitride and 2.3 in the oxide. 7% of the nitride's atoms are H, which its band edges and permittivity leave out. The cell is one of 48 networks that were annealed by switching bonds under a model of springs, with 11 H atoms on chosen sorts of site. The learned potential PET-MAD relaxed the lowest, and r²SCAN chose among eight for a low energy, a clean gap and a usual density. The cell was aged until 47 anneals and pushes with PET-MAD proposed nothing that r²SCAN put 0.01 eV lower. r²SCAN then relaxed its atoms and its period. A real interface has many local structures, and this is only one.", "method": "Plane-wave PAW DFT in our DFT code, with waves that fade out about a cutoff of 510 eV and end at 561, the one k-point (¼, ¼, ¼) and 0.01 eV of Gaussian smearing. A model of springs sketched routes for this step, with its possible partners and the sides from which they meet. PET-MAD and another learned potential followed those, and proposed 7 routes. The meta-GGA r²SCAN took a single point at each one's top, and relaxed the ends of the lowest 3, with all atoms free in a fixed lattice. It ran a climbing-image nudged elastic band of five inner images on 3 of them, and the one with about the lowest top is given, with a preference for the named bonds and for low ends. The screened hybrid HSE06 then relaxed that route's ends and band again. The values in the double range-separated hybrid HISS are single points on HSE06's structures. The values in the GGA RPBE are single points on r²SCAN's structures. The periodic images of each stage's fitted dipole are removed by this study's own model of layered dielectrics. Every functional's start, top and end were solved with a search for lower electronic states. This is one step at one site of one model, and another mechanism can be lower. The energies have no vibrations, tunnelling or temperature.", "known_errors": "Against 10 measured activation energies of H₂'s reaction with dangling bonds and of the H's loss, with zero-point terms, HSE06 was 0.35 eV off on average (16% of their size). That missed our marks, but beat predicting no change between like cases. The others' mean misses were: HISS 0.36 eV (17%), r²SCAN 0.39 eV (18%). At the Si and Ge of a channel, its barriers counted from H₂ in the gas were on average 0.33 eV too low (21%), and its energies to free an H atom 0.48 eV too high (18%). Some of the measured barriers count from H₂ dissolved in the oxide, which could move that first error by 0.1 eV (6%) either way. Those are all in Si, SiGe, SiC or SiO₂, and no other material's, passivant's or step's energy was checked. In 162 cases drawn at random, a wider search from another seed found a top over 0.1 eV lower in r²SCAN for 11, by up to 1.05 eV (65% of its barrier). In 124 cases, VASP's r²SCAN barrier on the same structures differed by 0.01 eV on average (0.9%).", "notes": ["In HSE06 the path passes a well of at least 0.25 eV, so it is more than one step, and only one of its tops was climbed.", "In r²SCAN the path passes a well of at least 0.31 eV, so it is more than one step, and only one of its tops was climbed."], "conventions": "The reaction energy is the end's less the start's. Each is this route's own local minimum, with the reactants or the products side by side, and their lowest form can lie well under it. Atoms keep their numbers in the clean stack, but for added ones and the site's own H, which follow those, and z runs across the layers. Each near atom is given in one periodic image, so a bond may cross the cell's edge. An IAO charge is an atom's charge in our DFT code's intrinsic atomic orbitals.", "bonds_in_HSE06": {"broken": ["N3–Si92", "Si92–H265"], "formed": ["N3–H265"]}, "barrier_eV": {"HSE06": 2.46, "HISS": 2.77, "r²SCAN": 2.34, "RPBE": 2.04}, "reverse_barrier_eV": {"HSE06": 1.81, "HISS": 1.96, "r²SCAN": 1.68, "RPBE": 1.67}, "reaction_energy_eV": {"HSE06": 0.66, "HISS": 0.81, "r²SCAN": 0.67, "RPBE": 0.37}, "agreement_of_the_functionals": {"spread_of_the_barrier": "0.73 eV, or 30% of HSE06's barrier", "all_give_the_reaction_energy_one_sign": true}, "paths": {"HSE06": {"distance_along_it_angstrom": [0.0, 1.18, 2.04, 3.41, 4.65, 6.06, 7.28], "uncorrected_energy_eV": [0.0, 0.89, 0.64, 2.47, 1.39, 0.85, 0.66], "lengths_angstrom": {"N3–Si92": [1.82, 2.71, 3.39, 2.82, 2.96, 3.23, 3.36], "N3–H265": [2.67, 2.97, 3.08, 1.46, 1.03, 1.02, 1.01], "Si92–H265": [1.46, 1.45, 1.46, 1.69, 2.77, 3.9, 4.37]}}, "r²SCAN": {"distance_along_it_angstrom": [0.0, 1.22, 1.95, 3.47, 4.86, 6.1, 7.32], "uncorrected_energy_eV": [0.0, 0.75, 0.44, 2.35, 1.31, 0.86, 0.67], "lengths_angstrom": {"N3–Si92": [1.83, 2.88, 3.46, 2.83, 3.02, 3.23, 3.38], "N3–H265": [2.68, 3.04, 3.21, 1.44, 1.03, 1.02, 1.02], "Si92–H265": [1.46, 1.45, 1.46, 1.71, 2.95, 3.92, 4.38]}}}, "hydrogen's_vibrations_in_r²SCAN": {"moving_atoms_with_all_others_held": ["H265"], "harmonic_modes_per_cm": {"start": [780, 869, 2311], "top": ["1105i", 1079, 1494], "end": [346, 1115, 3371]}, "zero_point_energy_to_add_eV": {"barrier": {"H": -0.086, "D": -0.061}, "reverse_barrier": {"H": -0.14, "D": -0.099}, "reaction_energy": {"H": 0.054, "D": 0.038}}}, "rates": {"about": "Estimates as (kT/h) exp(−barrier/kT), with any zero-point term above, and with no entropy or tunnelling. They are for atoms that already lie as at that end, so the supply of a reactant isn't in them. A barrier under 0.15 eV has none, nor has a path with no top between its ends, or an end that is held or that lies over a dip. The isotope ratio is from the harmonic partition functions of the modes above. An error of 0.1 eV is a factor of 18 at 125 °C, and of 6 at 400 °C.", "forward at 125 °C": {"log10_per_second": {"HSE06": -17.1, "HISS": -21.1, "r²SCAN": -15.6, "RPBE": -11.8}, "spread_in_decades": 9.3, "rate_over_that_with_D_for_every_moving_H": 2.3}, "forward at 400 °C": {"log10_per_second": {"HSE06": -4.6, "HISS": -6.9, "r²SCAN": -3.7, "RPBE": -1.5}, "spread_in_decades": 5.4, "rate_over_that_with_D_for_every_moving_H": 1.8}, "reverse at 125 °C": {"log10_per_second": {"HSE06": -8.2, "HISS": -10.1, "r²SCAN": -6.6, "RPBE": -6.4}, "spread_in_decades": 3.7, "rate_over_that_with_D_for_every_moving_H": 3.9}, "reverse at 400 °C": {"log10_per_second": {"HSE06": 0.6, "HISS": -0.5, "r²SCAN": 1.6, "RPBE": 1.7}, "spread_in_decades": 2.2, "rate_over_that_with_D_for_every_moving_H": 2.4}}, "electrons_in_HSE06": {"gap of amorphous Si₃N₄, eV": 4.44, "start": {"iao_charges": {"H265": -0.14, "Si92": 1.37, "N3": -1.11}}, "top": {"iao_charges": {"H265": 0.12, "Si92": 1.02, "N3": -1.08}, "localised orbitals over the valence edge of amorphous Si₃N₄": [{"eV": -0.57, "spin": "both", "filling": 1.0, "largest_shares": {"N3": 0.29, "N37": 0.08, "N71": 0.08}}, {"eV": 0.37, "spin": "both", "filling": 1.0, "largest_shares": {"N3": 0.27, "Si92": 0.26, "H265": 0.17, "O260": 0.07}}, {"eV": 4.64, "spin": "both", "filling": 0.0, "largest_shares": {"Si92": 0.21, "H265": 0.08, "O215": 0.08, "N3": 0.07}}]}, "end": {"iao_charges": {"H265": 0.33, "Si92": 0.81, "N3": -1.04}, "localised orbitals over the valence edge of amorphous Si₃N₄": [{"eV": 0.59, "spin": "both", "filling": 1.0, "largest_shares": {"Si92": 0.56, "O260": 0.1, "N37": 0.09}}, {"eV": 4.6, "spin": "both", "filling": 0.0, "largest_shares": {"Si92": 0.34, "O215": 0.06, "N37": 0.05}}]}}, "ends_in_HSE06": {"start": [{"atom": "H265", "bonds_angstrom": {"Si92": 1.46}}, {"atom": "Si92", "bonds_angstrom": {"H265": 1.46, "O260": 1.627, "N37": 1.687, "N3": 1.822}, "bond_angles_degrees": [89.9, 108.6, 111.1, 114.0, 115.6, 115.8]}, {"atom": "N3", "bonds_angstrom": {"Si172": 1.675, "Si97": 1.713, "Si92": 1.822}, "bond_angles_degrees": [86.8, 108.8, 164.4]}], "end": [{"atom": "H265", "bonds_angstrom": {"N3": 1.015}}, {"atom": "Si92", "bonds_angstrom": {"O260": 1.695, "N37": 1.723}, "bond_angles_degrees": [102.2]}, {"atom": "N3", "bonds_angstrom": {"H265": 1.015, "Si172": 1.692, "Si97": 1.737}, "bond_angles_degrees": [113.4, 113.8, 132.7]}]}, "near_atoms_in_HSE06_angstrom": {"start": {"H265": [0.21, 0.8, -1.21], "N3": [-0.04, -0.1, 1.29], "Si92": [0.33, 1.28, 0.16], "Si172": [-1.52, 0.63, 1.54], "O258": [1.19, -1.68, -0.21], "Si97": [1.32, -1.14, 1.35], "N37": [-1.0, 2.13, 0.76], "O260": [1.78, 1.98, 0.42], "N71": [2.68, -0.09, 1.68], "N12": [-3.03, 0.07, 1.09], "Si101": [3.15, 1.06, 0.53], "H77": [0.43, 0.91, 3.57], "O215": [-0.01, 3.31, -2.26], "O263": [3.47, 0.87, -1.03], "N80": [1.68, -2.5, 2.32], "O203": [1.96, 1.67, -2.94], "Si117": [-1.27, 2.92, 2.27], "N56": [-2.23, 1.58, 2.88], "O224": [-0.36, 1.38, -3.91], "N76": [1.16, 0.31, 3.91], "H81": [0.97, -3.21, 2.41], "Si187": [0.71, 2.53, -3.49], "N9": [-4.1, -2.21, 2.27], "N60": [-0.38, -1.59, 5.73]}, "top, those over 0.1 Å from the start": {"H265": [0.0, 0.0, 0.0], "N3": [-0.31, -0.57, 1.3], "Si92": [0.38, 1.62, -0.33], "Si172": [-1.48, 0.57, 1.46], "O258": [1.29, -1.71, -0.24], "N37": [-0.83, 2.08, 0.77], "O260": [1.86, 2.16, 0.16], "N71": [2.51, 0.02, 1.64], "N12": [-3.05, 0.13, 0.98], "O215": [0.03, 3.11, -1.99], "O263": [3.54, 0.78, -1.03], "O203": [1.98, 1.6, -2.87], "N56": [-2.16, 1.54, 2.81], "Si187": [0.73, 2.45, -3.39]}, "end, those over 0.1 Å from the start": {"H265": [-0.87, -1.49, 2.56], "N3": [-0.44, -0.8, 1.96], "Si92": [0.43, 1.46, -0.38], "Si172": [-1.48, 0.48, 1.57], "O258": [1.0, -1.65, -0.09], "Si97": [1.18, -1.18, 1.48], "N37": [-0.71, 1.86, 0.86], "O260": [1.84, 2.19, 0.2], "N71": [2.4, 0.05, 1.67], "Si101": [3.04, 1.1, 0.48], "Si117": [-1.19, 2.83, 2.24], "N76": [1.16, 0.41, 4.02], "H81": [1.05, -3.27, 2.47]}}, "other_routes_in_r²SCAN": ["Its top lies 0.00 eV over the given one's, and in it Si92–O215 also breaks.", "Its top lies 0.22 eV over the given one's."], "run_times": ["r²SCAN relaxation in our DFT code (264 atoms): 37 s on 16 vCPUs (AMD EPYC).", "r²SCAN single point with a search for lower states in our DFT code, 4 runs (264 atoms): 89 to 425 s each on 16 vCPUs (AMD EPYC, AMD EPYC 9755).", "sketches of the reaction's routes from a model of springs: 3 s on 2 vCPUs (Intel Xeon).", "searches for saddles and their ends with a learned potential, and not DFT (264 atoms): 33 s on one shared H100.", "r²SCAN single point in our DFT code, 7 runs (264 atoms): 28 to 66 s each on 16 vCPUs (AMD EPYC, Intel Xeon).", "r²SCAN relaxation of a reaction's end in our DFT code, 10 runs (264 atoms): 62 to 606 s each on 16 vCPUs (AMD EPYC, Intel Xeon, Intel Xeon 6975P-C).", "search of the reaction's routes with the learned potential PET-MAD (264 atoms): 1,166 s on 16 vCPUs (AMD EPYC).", "r²SCAN elastic band in our DFT code, 3 runs (264 atoms): 741 to 1,360 s each on 16 vCPUs (AMD EPYC, Intel Xeon).", "HSE06 relaxation in our DFT code (264 atoms): 22 s on one H200.", "HSE06 single point with a search for lower states in our DFT code (264 atoms): 29 s on one H200.", "HSE06 relaxation of a reaction's end in our DFT code, 2 runs (264 atoms): 481 to 653 s each on 16 vCPUs (Intel Xeon).", "HSE06 elastic band in our DFT code (264 atoms): 2,242 s on 32 vCPUs (AMD EPYC).", "HSE06 single point with a search for lower states in our DFT code, 3 runs (264 atoms): 29 to 31 s each on one H100.", "HISS single point with a search for lower states in our DFT code, 3 runs (264 atoms): 44 to 46 s each on one H100.", "HISS single point with a search for lower states in our DFT code (264 atoms): 62 s on one H200.", "RPBE single point with a search for lower states in our DFT code, 4 runs (264 atoms): 52 to 219 s each on 16 vCPUs (AMD EPYC, Intel Xeon).", "r²SCAN displacements of hydrogen in our DFT code, 3 runs (264 atoms): 146 to 230 s each on 16 vCPUs (AMD EPYC, Intel Xeon)."]}